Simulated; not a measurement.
{"formula": "KPrGeSe4", "space_group": "P2_1", "property": "orbital make-up of the electronic states", "method": {"name": "r²SCAN+rVV10, with Löwdin's projections of the states", "program": "our DFT code", "known_error": "In our tests on 61 crystals, our DFT code and VASP agreed within 0.05 eV on a centre and 1 point on a share nine times in ten, but another choice of orbitals often changes a share by 10 to 60% of itself, and typically moves a centre by 0.1 eV, or by 0.3 for an early metal's d and 0.7 for a metal's p."}, "notes": ["Our DFT code projects the states on free atoms' orbitals, made orthogonal by Löwdin's method, and our own script averages over energy, so counts and shares are approximate.", "A shell's centre is the mean energy of the middle 80% of its filled states, over all its element's atoms, and its marks are the means around their 10% and 90% points. Its count includes its share of the bonds, so a formally empty shell has one too.", "Energies are from the valence-band top, and states are counted down to −17 eV. A shell may have gaps between its marks, so its centre is a mean and needn't be a level. Weight in a distant band can pull a mark far out, and the centre too.", "The shares of the highest filled and the lowest empty state are means over any states that are degenerate with them. Those within 0.3 eV can differ, since a flatter band nearby can outweigh that state.", "The rest of the states lies in shells that aren't named, such as most elements' outer s, or in no orbital, as between the atoms. Most metals' empty p shells aren't projected on, so their neighbours' counts and shares take in part of that weight.", "The d shell of Pr is wide enough to take in part of the neighbours' states, so its weight in the filled states can be too high.", "These states are calculated without spin–orbit coupling, which would split Se 4p.", "The remaining notes are on the crystal's structure and ground state.", "Pr is calculated as trivalent, with its 4f electrons held in the core, so their moment and levels are left out. Its PAW file is pslibrary's, regenerated with an added f projector that was set by agreement with VASP.", "The gap in r²SCAN+rVV10 is usually too narrow, but the 4f levels that are left out, above all Pr's and Tb's, can really lie inside a wide gap, and make the real one narrower still."], "values": {"filled_shells": {"K 3p": {"electrons_per_atom": 6.0, "centre_eV": -13.31, "lower_mark_eV": -13.5, "upper_mark_eV": -13.1}, "Pr 5d": {"electrons_per_atom": 1.8, "centre_eV": null, "lower_mark_eV": null, "upper_mark_eV": -0.8}, "Ge 4s": {"electrons_per_atom": 1.2, "centre_eV": -9.37, "lower_mark_eV": -13.6, "upper_mark_eV": -7.0}, "Ge 4p": {"electrons_per_atom": 2.3, "centre_eV": null, "lower_mark_eV": null, "upper_mark_eV": -2.5}, "Se 4p": {"electrons_per_atom": 4.6, "centre_eV": -1.8, "lower_mark_eV": -4.2, "upper_mark_eV": -0.5}}, "shares_within_0.3_eV_of_the_valence_band_top_percent": {"Se 4p": 94, "Pr 5d": 3, "the rest": 2}, "shares_within_0.3_eV_of_the_conduction_band_bottom_percent": {"Pr 5d": 37, "Se 4p": 31, "Ge 4s": 25, "Ge 4p": 1, "the rest": 7}, "shares_of_the_highest_filled_state_percent": {"Se 4p": 93, "Pr 5d": 5, "the rest": 2}, "shares_of_the_lowest_empty_state_percent": {"Se 4p": 35, "Pr 5d": 32, "Ge 4s": 24, "Ge 4p": 1, "the rest": 8}}, "structure": {"cell": {"a": 6.867, "b": 7.035, "c": 8.882, "beta": 107.89}, "sites": [["K", "2a", 0.2437, 0, 0.4376], ["Pr", "2a", 0.2695, 0.9951, 0.9459], ["Ge", "2a", 0.2819, 0.5256, 0.1847], ["Se", "2a", 0.0793, 0.5792, 0.921], ["Se", "2a", 0.0833, 0.5301, 0.3539], ["Se", "2a", 0.4687, 0.2681, 0.765], ["Se", "2a", 0.4884, 0.252, 0.2207]], "relaxed_in": "r²SCAN+rVV10", "starting_structure": "a measured one from the Crystallography Open Database"}, "ground_state": {"method": "r²SCAN+rVV10", "program": "our DFT code", "energy_above_hull_meV_per_atom": 0, "magnetic_order_without_4f_moments": "none"}, "notes_on_the_results": {"notes": ["Part of Pr 5d lies far down, among the s bands, which pull its lower mark down to −10.3 eV, and can pull its centre too, which comes out at −2.64 eV, so neither is given as a value.", "Part of Ge 4p lies far down, among the s bands, which pull its lower mark down to −12.2 eV, and can pull its centre too, which comes out at −5.43 eV, so neither is given as a value.", "The highest energy at which K 3p holds most of the states is −13.07 eV, and the next band begins 0.70 eV above that."]}, "run_times": {"this_property": ["Our DFT code, r²SCAN+rVV10 single point with density of states (14 atoms, 48 k-points, 504-point k-mesh for the density of states): 2.2 min on 16 vCPUs (AMD EPYC)."]}}